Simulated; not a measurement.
{"formula": "Rb2ZrF6", "space_group": "P-3m1", "property": "the electronic and static permittivities, Born charges and optical vibrations at Γ", "method": {"name": "the dielectric response, starting from the crystal as relaxed in HSEsol", "program": "our DFT code", "run_in": "HSEsol", "as_run": ["Our DFT code calculated the response to a field and the vibrations at Γ by perturbation theory in HSEsol, for the relaxed crystal."], "by_quantity": ["birefringence: HSEsol, of the electrons alone, at long wavelengths; in size", "refractive index: HSEsol, of the electrons alone, at long wavelengths"], "in_general": "Perturbation theory gives the electronic permittivity and, except in most magnets, the Born charges. Where it can't take the ground state's functional, another stands in. Harmonic vibrations give the ions' part. Against measurements, r²SCAN's electronic permittivity was typically 5% off (HSE06's 2%), at worst 31% high or 66% low, and the top frequency 3%. Across 120 crystals, r²SCAN's static permittivity was typically 4% off below 20, and 21% above. Our DFT code gives the electrons' response and force constants. A repeat uses VASP. Our own scripts take slopes where runs give only forces or Berry phases, impose symmetry and sum rules, find the modes, and apply Gonze and Lee's formulas."}, "notes": ["Our DFT code calculated the response to a field and the vibrations at Γ by perturbation theory in HSEsol, for the relaxed crystal."], "caution": "Some of these results are doubtful; see the notes after them.", "values": {"electronic_permittivity": 2.12, "static_permittivity": 9.4, "refractive_index": 1.454, "birefringence": 0.016, "lowest_optical_vibration_at_Γ_in_cm⁻¹": -5, "highest_vibration_at_Γ_without_the_longitudinal_shift_in_cm⁻¹": 592, "highest_vibration_at_Γ_with_the_longitudinal_shift_in_cm⁻¹": 594}, "structure": {"cell": {"a": 6.103, "c": 4.756}, "sites": [["Rb", "2d", "1/3", "2/3", 0.3067], ["Zr", "1a", 0, 0, 0], ["F", "6i", 0.1582, 0.8418, 0.7701]], "relaxed_in": "HSEsol", "starting_structure": "a measured one from the Crystallography Open Database"}, "notes_on_the_results": {"notes": ["Electronic permittivity ε∞, with the ions held: 2.13 in the plane of a and b and 2.08 along c, with a mean of 2.12. Well below the gap and above the vibrations, the mean gives a refractive index of 1.454, and the birefringence is 0.016, with the lower index for a field along c.", "Born charges in e, as means over directions: Rb +1.28, Zr +4.37, F −1.15 (principal values −1.86, −0.83 and −0.78).", "Static permittivity, with the ions free and the cell held: 9.48 in the plane of a and b and 9.18 along c, with a mean of 9.38. Of the 7.27 that the ions add to the mean, 4.06 comes from the vibration at 78 cm⁻¹ (kinetic energy 53% Rb, 36% F and 11% Zr) and 1.67 from that at 75 cm⁻¹ (54% Rb, 30% F and 16% Zr). No mean frequency of the polar vibrations is given, since the lowest vibration came out imaginary.", "Optical vibrations at Γ, without the longitudinal shift, in cm⁻¹: 5i, 66, 70 (×2), 75*, 78* (×2), 78 (×2), 140* (×2), 143, 165*, 217* (×2), 229 (×2), 250, 472 (×2), 499*, 509* (×2), 592. Those marked * are infrared-active. The lowest one's kinetic energy is 100% F, and the highest one's 100% F. With the field that a long polar wave brings, the highest frequency in any direction is 594 cm⁻¹, and that vibration's kinetic energy is 67% F and 32% Zr.", "The lowest frequency is too near zero to tell whether the crystal would distort, since for such a vibration a real one under 29 cm⁻¹ can't be told from an imaginary one."], "on_the_method": {"caveats": ["No mean frequency of the polar vibrations is given, since the lowest vibration came out imaginary.", "The lowest frequency is too near zero to tell whether the crystal would distort, since for such a vibration a real one under 29 cm⁻¹ can't be told from an imaginary one."]}}, "run_times": {"this_calculation": ["Our DFT code, HSEsol DFPT Γ-point phonons with their ground state (9 atoms, 80 k-points): 4.8 min on 16 vCPUs (AMD EPYC).", "Our DFT code, HSEsol single point (9 atoms, 18 k-points): 8 s on 16 vCPUs (AMD EPYC).", "Our DFT code, HSEsol DFPT permittivity and Born charges with their ground state (9 atoms, 18 k-points, 32-point k-mesh for the field's response in a reduced basis, 3×3×3 k-mesh for the exact exchange in that response): 7.7 min on 32 vCPUs (AMD EPYC).", "Together these used 5.4 vCPU-hours."]}}